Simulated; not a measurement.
{"formula": "Mg2V2O7", "space_group": "C2/c", "property": "Seebeck coefficient against doping and temperature", "of": {"carriers": "electrons"}, "method": {"name": "Boltzmann equation at a constant relaxation time, on HSE06's bands with spin–orbit coupling, as our own script fitted them to its levels and r²SCAN's", "program": "The DFT code and BoltzTraP2 26.3.1", "known_error": "In our only tests with gaps over 1 eV in r²SCAN, on three oxides and TiCoSb, whose gaps reach 2.2 eV, it fell short of all 14 measured coefficients, typically by a third. Our checks add no k-points between the lines that a note describes, so a value can occasionally be off by several times what they show, above all where many bands cross near an edge, as in a supercell."}, "notes": ["Each mass is that of one parabolic band with as many electrons and the same conductivity or Seebeck coefficient.", "The values without an axis are for grains of all orientations side by side. In so low a symmetry the axes are the conductivity's principal ones, which are found anew at each doping and temperature.", "While one sign of carrier conducts, the coefficient depends on how the relaxation time changes with energy, and not on its length. The second set of values has scattering in proportion to the density of states, which in doped crystals missed measurements by more, nearly always falling short, and sometimes had the wrong sign.", "Doping only moves the Fermi level in the static crystal's bands, which is crude at 10²¹ per cm³. Phonon drag and polarons are left out, and whether the crystal can be so doped or so heated isn't calculated.", "The remaining notes are on the crystal's structure and ground state.", "In our tests on thirteen oxides of pentavalent V, the gap in r²SCAN was from 13% narrower than the measured one to 30% wider, and more often wider."], "caution": "Some of these results are doubtful; see the notes after them.", "structure": {"cell": {"a": 7.51, "b": 8.291, "c": 10.124, "beta": 111.64}, "sites": [["Mg", "8f", 0.1764, 0.0742, 0.4792], ["V", "8f", 0.2413, 0.2609, 0.7926], ["O", "4e", 0, 0.6781, 0.25], ["O", "8f", 0.1112, 0.094, 0.1042], ["O", "8f", 0.2203, 0.2638, 0.3628], ["O", "8f", 0.2221, 0.4105, 0.1177]], "relaxed_in": "r²SCAN", "starting_structure": "a guess, made by putting other elements into another crystal's structure, and relaxing or resizing it with learned potentials"}, "values": {"net_doping_per_cm3": [1e+18, 1e+19, 1e+20, 1e+21], "seebeck_coefficient_microvolt_per_K": {"300 K": [-728, -530, -332, -140], "600 K": [-786, -588, -389, -191], "900 K": [-815, -617, -418, -219]}, "seebeck_coefficient_with_scattering_by_density_of_states_microvolt_per_K": {"300 K": [-693, -495, -298, -113], "600 K": [-756, -557, -359, -161], "900 K": [-790, -591, -393, -193]}, "seebeck_coefficient_by_axis_microvolt_per_K": {"best conducting": {"300 K": [-733, -535, -337, -145], "600 K": [-789, -590, -392, -193], "900 K": [-815, -617, -418, -219]}, "second": {"300 K": [-728, -530, -332, -137], "600 K": [-785, -587, -388, -190], "900 K": [-816, -617, -419, -219]}, "third": {"300 K": [-702, -504, -307, -121], "600 K": [-773, -575, -377, -182], "900 K": [-814, -616, -418, -221]}}, "conductivity_over_relaxation_time_1e18_per_ohm_m_s": {"300 K": [0.0063, 0.063, 0.63, 5.8], "600 K": [0.0045, 0.045, 0.45, 4.1], "900 K": [0.0032, 0.032, 0.32, 2.9]}, "conductivity_over_relaxation_time_by_axis_1e18_per_ohm_m_s": {"best conducting": {"300 K": [0.0099, 0.099, 0.98, 9.2], "600 K": [0.0073, 0.073, 0.73, 6.7], "900 K": [0.0052, 0.052, 0.52, 4.8]}, "second": {"300 K": [0.007, 0.07, 0.7, 6.4], "600 K": [0.005, 0.05, 0.5, 4.5], "900 K": [0.0035, 0.035, 0.35, 3.2]}, "third": {"300 K": [0.002, 0.02, 0.2, 1.6], "600 K": [0.0012, 0.012, 0.12, 1.1], "900 K": [0.00085, 0.0085, 0.084, 0.77]}}, "fermi_level_above_the_conduction_band_bottom_eV": {"300 K": [-0.16, -0.1, -0.04, 0.04], "600 K": [-0.38, -0.26, -0.14, -0.01], "900 K": [-0.61, -0.43, -0.25, -0.07]}, "conductivity_mass_in_electron_masses": {"300 K": [4.5, 4.5, 4.5, 4.9], "600 K": [6.2, 6.2, 6.3, 6.9], "900 K": [8.8, 8.8, 8.9, 9.6]}, "seebeck_mass_in_electron_masses": {"300 K": [6.2, 6.1, 6.1, 5.5], "600 K": [4.8, 4.8, 4.8, 4.4], "900 K": [4.0, 4.0, 4.0, 3.8]}, "highest_power_factor_over_relaxation_time_1e10_W_per_m_K2_s": {"300 K": 12, "600 K": 15, "900 K": 14}, "doping_at_that_power_factor_per_cm3": {"300 K": 7e+20, "600 K": 1e+21, "900 K": 1e+21}, "seebeck_coefficient_at_that_power_factor_microvolt_per_K": {"300 K": -174, "600 K": -191, "900 K": -219}, "gap_of_these_bands_eV": 4.73}, "ground_state": {"method": "r²SCAN", "program": "dft", "energy_above_hull_meV_per_atom": 9, "magnetic_order": "none"}, "notes_on_the_results": {"notes": ["The bands are r²SCAN's, corrected by a fit to HSE06's own levels at 36 k-points. Near the edges the fit misses a point that is left out of it by about 5 meV, on average.", "The bands have a gap of 4.73 eV.", "Within 0.3 eV of their bottom, the conduction bands have minima at the zone-boundary point k = (0.5, 0.5, 0) (2 valleys), at a point near k = (0.58, 0.06, −0.42) (2 valleys, 0.20 eV higher) and at the zone-boundary point k = (0, 0, 0.5) (one valley, 0.29 eV higher). Here k is in the reciprocal axes of the conventional cell. Valleys with a barrier of under 15 meV between them count as one. Where two bands cross, the interpolation can make the crossing look like a valley.", "The sums count the calculated bands' states within 1.2 eV of the band edges, with BoltzTraP2's limit on the Fermi function's argument (fd._FD_XMAX) set to 60. For the second set, our script finds the mean squared velocity at each energy in bins of 0.005 meV, on up to eight randomly shifted k-meshes.", "BoltzTraP2 interpolated the bands from 263 k-points that symmetry leaves distinct, and misses further points near the edges by about 2 meV. The crystal's lattice planes lie up to 9.4 Å apart, so each k-point near a band edge was put on a line of 12 across the zone, at right angles to those planes. As a check, the sums were repeated with lines of half as many, and with a Fourier series that is smoother from one line to the next, each time with other random shifts. That changes the given tables of Seebeck coefficients and conductivities by 3% or less, with a coefficient's size taken as at least 86 μV/K and at most 500.", "The highest power factor is sought among the dopings of 10¹⁷ to 10²¹ per cm³ that give the coefficient the carriers' own sign, and leave the Fermi level within 0.5 eV of the gap. At 600 and 900 K it is still rising at one of those limits.", "The remaining notes are on the crystal's structure and ground state.", "The crystal lies 9 meV per atom above another structure of this formula, a measured one (COD 9009746) in space group P2_1/c."]}, "run_times": {"this_property": ["r²SCAN+SOC single point with band energies, 4 runs (22 atoms, 30 k-points): from 15 s (bands at 6 k-points) to 35 s (bands at 40 k-points) on 16 vCPUs (AMD EPYC), summing to 1.7 min.", "Gaussian-process model of a hybrid's correction to the bands, 3 runs: 1 to 2 s each on 4 vCPUs (AMD EPYC), summing to 5 s.", "HSE06+SOC single point with band energies, 3 runs (22 atoms, 12 k-points, light settings): from 99 s (bands at 9 k-points) to 2.2 min (bands at 12 k-points) on 16 vCPUs (AMD EPYC), summing to 5.6 min.", "r²SCAN+SOC single point with band energies, 3 runs (22 atoms, 30 k-points): from 38 s (bands at 71 k-points) to 52 s (bands at 70 k-points) on 16 vCPUs (Intel Xeon), summing to 2.4 min.", "BoltzTraP2, band interpolation and Boltzmann transport, 3 runs (22 atoms, 21 bands): from 29 s to 45 s (both of those: 263 irreducible k-points) on 4 vCPUs (AMD EPYC), summing to 1.8 min.", "BoltzTraP2, band interpolation and search for valleys (22 atoms, 21 bands, 58 irreducible k-points): 2 s on 4 vCPUs (AMD EPYC).", "Together these used 2.7 vCPU-hours."]}}